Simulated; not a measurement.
{"formula": "Ca3CoNb2O9", "space_group": "P2_1/c", "property": "magnetic ground state among collinear orders", "method": {"name": "r²SCAN+U (U = 2.3 eV on Co)", "program": "dft", "known_error": "On oxides and halides with a U in our tests, it told rightly whether a magnet has a net moment or is an antiferromagnet in 158 of 184, missed measured ordered moments by 0.3 μB on average, and gave an order to 10 of 11 that really have none. Its competing phases and elements may have used one too. Put on one zero, their energies agreed within 0.13 meV per atom in nine of ten, but about one magnetic run in fifty ended in another state."}, "notes": ["The moments are spins alone, and a site's is that within a sphere whose radius is about 0.4 of its atom's shortest bond.", "A label such as Co1 counts that element's sites, in the structure's order.", "In our tests on oxides, the gap in r²SCAN with a U missed measured ones by 0.5 eV on average, and was about as often too wide as too narrow."], "caution": "Some of these results are doubtful; see the notes after them.", "values": {"magnetic_order": "antiferromagnetic", "kind_of_order_is_decided_in_this_method": true, "net_moment_μB_per_formula_unit": 0.0, "site_moments_μB": {"Co1": [2.62, -2.62], "Co2": [2.62, -2.62]}, "list_of_orders": [{"order": "spins opposed in none of the Co1–Co1 pairs at 5.44 Å, all of the Co1–Co2 pairs at 5.52 Å and all at 6.86 Å", "energy_meV_per_magnetic_atom": -1.5}, {"order": "spins opposed in all of the Co1–Co1 pairs at 5.44 Å, half of the Co1–Co2 pairs at 5.52 Å and all at 6.86 Å", "energy_meV_per_magnetic_atom": -1.4}, {"order": "the ground state's order (spins opposed in none of the Co1–Co1 pairs at 5.44 Å, all of the Co1–Co2 pairs at 5.52 Å and none at 6.86 Å)", "energy_meV_per_magnetic_atom": -1.4}, {"order": "parallel spins", "energy_meV_per_magnetic_atom": 0}]}, "structure": {"cell": {"a": 9.61, "b": 5.442, "c": 16.605, "beta": 124.26}, "sites": [["Ca", "4e", 0.0484, 0.0154, 0.3998], ["Ca", "4e", 0.2858, 0.5068, 0.772], ["Ca", "4e", 0.3774, 0.0187, 0.0676], ["Co", "2a", 0, 0, 0], ["Co", "2d", 0.5, 0, 0.5], ["Nb", "4e", 0.1754, 0.5039, 0.3393], ["Nb", "4e", 0.3277, 0.5109, 0.1603], ["O", "4e", 0.045, 0.7049, 0.7492], ["O", "4e", 0.1077, 0.5966, 0.4241], ["O", "4e", 0.16, 0.1891, 0.5537], ["O", "4e", 0.188, 0.7019, 0.6196], ["O", "4e", 0.2291, 0.0898, 0.7387], ["O", "4e", 0.2788, 0.2053, 0.4116], ["O", "4e", 0.3782, 0.6922, 0.4093], ["O", "4e", 0.4356, 0.6006, 0.0963], ["O", "4e", 0.4853, 0.2088, 0.2193]], "relaxed_in": "r²SCAN+U (U = 2.3 eV on Co)", "starting_structure": "a calculated one from the Materials Project"}, "ground_state": {"method": "r²SCAN+U", "program": "dft", "energy_above_hull_meV_per_atom": 0}, "notes_on_the_results": {"notes": ["By their coarse meshes of k-points, the list's energies can be several meV off.", "Spins are parallel out to 5.44 Å, and opposed in all of the Co1–Co2 pairs at 5.52 Å and in none at 6.86 Å. The spins form alternating (1 0 −1) layers, 4.8 Å apart.", "This is the lowest state found from 15 collinear starts. The list's distances and energies, per Co, are from rougher runs with fewer k-points, on the structure relaxed from parallel spins. With the full k-points, and relaxed only where that promised a gain, this state lies 1.4 meV per Co below parallel spins. Relaxing this order promised next to no gain, so its structure is the one to which the parallel start relaxed. The list leaves out further states, from −1.4 up.", "The electrons with a U may settle in several states, and this is the lowest that a search found in this cell."]}}